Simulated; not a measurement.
{"formula": "Sr2InPbP", "space_group": "P2_1/m", "property": "band gap", "method": {"name": "HSE06, without phonons or spin–orbit coupling, but for the values that name the coupling", "program": "dft", "known_error": "In our tests on 27 semiconductors to which it gave under 1 eV, HSE06 missed the measured gap by 0.2 eV on average."}, "notes": ["HSE06's band edges were sought on its k-mesh, at points where the ground state's bands lie at or near their edges, and where its own levels pointed to a narrower gap. So a place that symmetry doesn't fix is usually taken from those bands, and is only rough.", "The change that spin–orbit coupling makes to the gap is from HSE06 made self-consistent with it.", "In our tests on 16 gaps under 4 eV, HSE06 with the coupling was 0.2 eV narrower than measured on average, and it can be 1 eV narrower in an ionic crystal.", "Coordinates of k are in the reciprocal axes of the conventional cell."], "caution": "Some of these results are doubtful; see the notes after them.", "values": {"band_gap_eV": 0.09, "gap_type": "indirect", "valence_top_at": "Γ", "conduction_bottom_at": "near k = (0.26, 0.48, −0.21)", "least_direct_gap_eV": 0.55, "least_direct_gap_at": "Γ", "band_gap_with_spin_orbit_eV": 0.0}, "structure": {"cell": {"a": 7.858, "b": 4.608, "c": 9.348, "beta": 105.78}, "sites": [["Sr", "2e", 0.1694, 0.25, 0.3891], ["Sr", "2e", 0.2278, 0.25, 0.9781], ["In", "2e", 0.518, 0.25, 0.7191], ["Pb", "2e", 0.7024, 0.25, 0.3039], ["P", "2e", 0.8442, 0.25, 0.8257]], "relaxed_in": "r²SCAN+rVV10", "starting_structure": "a calculated one from the Alexandria database"}, "ground_state": {"method": "r²SCAN+rVV10", "program": "dft", "energy_above_hull_meV_per_atom": 52, "band_gap_eV": 0.0, "band_gap_with_spin_orbit_eV": 0.0, "magnetic_order": "none"}, "notes_on_the_results": {"notes": ["With the coupling, any gap is under 0.05 eV.", "The remaining notes are on the crystal's structure and ground state.", "The ground state's bands, in r²SCAN+rVV10, touch or overlap only slightly, and that functional can close a real gap."]}, "run_times": {"this_property": ["HSE06 single point with band energies, 12 runs (10 atoms): from 15 s (30 k-points, bands at 13 k-points) to 39 s (50 k-points, bands at 10 k-points) on 16 vCPUs, summing to 5.9 min.", "HSE06+SOC single point with band energies, 2 runs (10 atoms, 30 k-points): 96 s (bands at 1 k-point) and 2.1 min (bands at 7 k-points) on 32 vCPUs (Intel Xeon).", "Together these used 3.5 vCPU-hours."]}}